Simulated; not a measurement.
{"formula": "CaCrNiP2", "space_group": "I-4m2", "property": "magnetic ground state among collinear orders", "method": {"name": "r²SCAN", "program": "dft", "known_error": "On metals of V to Ni other than oxides and halides in our tests, it told rightly whether a magnet has a net moment or is an antiferromagnet in 82 of 96, made strong magnets' net moments 14% too large on average, and gave moments to 13 of 22 that have no magnetic order. Its competing phases and elements may have used any of our builds. Put on one zero, their energies agreed within 0.13 meV per atom in nine of ten, but about one magnetic run in fifty ended in another state."}, "notes": ["The moments are spins alone, and a site's is that within a sphere whose radius is about 0.4 of its atom's shortest bond.", "The polarisation is averaged over about 0.1 eV.", "Moments that are too large can reverse the polarisation's sign, as they do in iron.", "r²SCAN puts the magnetic metals Cr, Fe and Co too low in energy beside many of their compounds, so one that has been made can seem unstable, most of all where that element is among its competing phases.", "In our tests r²SCAN made most magnetic metals' net moments too large, a few by over half. A weak moment can be several times too large, and even a large one may not be real."], "caution": "Some of these results are doubtful; see the notes after them.", "values": {"magnetic_order": "ferrimagnetic", "kind_of_order_is_decided_in_this_method": true, "net_moment_μB_per_formula_unit": 1.97, "magnetisation_T": 0.28, "site_moments_μB": {"Cr": 2.16, "Ni": -0.36, "P": -0.1}, "spin_polarisation_at_fermi_level_percent": 68, "list_of_orders": [{"order": "parallel spins on Cr with Ni opposed", "energy_meV_per_magnetic_atom": 0}, {"order": "spins opposed in none of the Cr–Cr pairs at 3.77 Å and half at 6.33 Å", "energy_meV_per_magnetic_atom": 17.3}, {"order": "spins opposed in none of the Cr–Cr pairs at 3.77 Å and all at 6.33 Å", "energy_meV_per_magnetic_atom": 45}, {"order": "spins opposed in half of the Cr–Cr pairs at 3.77 Å and half at 6.33 Å", "energy_meV_per_magnetic_atom": 93}, {"order": "spins opposed in all of the Cr–Cr pairs at 3.77 Å and half at 6.33 Å (1.6 μB on Cr)", "energy_meV_per_magnetic_atom": 317}]}, "structure": {"cell": {"a": 3.774, "c": 11.475}, "sites": [["Ca", "2a", 0, 0, 0], ["Cr", "2c", 0, 0.5, 0.25], ["Ni", "2d", 0, 0.5, 0.75], ["P", "4e", 0, 0, 0.3625]], "relaxed_in": "r²SCAN", "starting_structure": "a calculated one from the Alexandria database"}, "ground_state": {"method": "r²SCAN", "program": "dft", "energy_above_hull_meV_per_atom": 34}, "notes_on_the_results": {"notes": ["By their coarse meshes of k-points, the list's energies can be several meV off.", "This is the lowest state found from 11 collinear starts. The list's distances and energies, per Cr, are from rougher runs with fewer k-points, on the structure relaxed from parallel spins. With the full k-points, and relaxed only where that promised a gain, the best other state of short period whose large spins aren't parallel (spins opposed in none of the pairs at 3.77 Å and all at 6.33 Å) lies 45 meV per Cr higher. An order that turns over less often, as with two layers up and two down, or unevenly, as with one spin in four, lies closer to parallel spins, at +18.9 meV per Cr with the full k-points, but isn't counted as the best other state. The list leaves out the state without moments, which lies at +381.", "It isn't a half-metal: the minority spin has a gap of 0.17 eV, but the Fermi level lies 0.08 eV above it."]}}